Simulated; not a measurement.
{"formula": "EuZn2P2", "space_group": "P-3m1", "property": "relaxed structure and ground state", "method": {"name": "r²SCAN+D4", "program": "dft", "in_general": "The crystal is relaxed with density functional theory in a plane-wave PAW code, using r²SCAN+D4, with spin. That is r²SCAN, a meta-GGA functional, with the D4 correction for dispersion forces. DFT starts from a learned potential's guess (PET-MAD or PET-OMat) where that lies near the starting structure, and from the starting structure too where the guess goes far. A few collinear magnetic orders are tried wherever a moment survives, and the relaxation keeps the starting symmetry unless such an order lowers it. All this is at 0 K, for perfectly ordered crystals, without zero-point energy, spin–orbit coupling or a Hubbard U. D4 adds an attraction between pairs of atoms, whose strength goes by their elements, their numbers of neighbours and their estimated charges, and a term for triples. For many elements the pairs' strength can change abruptly with the number of neighbours, which put steps of up to 40 meV per atom in the energies of their measured crystals as we scaled the cells. Such steps turned up with Be, Na, Mg, K, Ca, Cr, Mn, Fe, Co, Ni, Rb, Sr, Tc, Ru, Pd, In, Sn, Cs, Ba, Eu, Re, Os, Tl and Pb, though seldom with some of them. Smaller ones, of up to about 7 meV per atom, also turned up with some of the other elements, most often Mo and W.", "caveats": ["r²SCAN can make the volume of a compound of divalent Eu 5% too small. It also binds trivalent Eu too weakly, by about 0.6 eV for each Eu atom beyond its usual error, in our test against measurement."]}, "notes": ["r²SCAN can make the volume of a compound of divalent Eu 5% too small. It also binds trivalent Eu too weakly, by about 0.6 eV for each Eu atom beyond its usual error, in our test against measurement.", "The dispersion term of r²SCAN+D4 can change abruptly with an atom's number of neighbours. As we scaled measured crystals' cells, this put steps of up to 4 meV per atom in the energies of some with Eu. We didn't check this crystal or its elements' references for such a step. One could make its cell and energy wrong."], "structure": {"cell": {"a": 4.044, "c": 6.857}, "sites": [["Eu", "1a", 0, 0, 0], ["Zn", "2d", "1/3", "2/3", 0.3665], ["P", "2d", "1/3", "2/3", 0.7311]], "relaxed_in": "r²SCAN+D4", "starting_structure": "a calculated one from the Materials Project", "before_relaxation": {"space_group": "P-3m1", "cell": {"a": 4.064, "c": 6.911}, "sites": [["Eu", "1a", 0, 0, 0], ["Zn", "2d", "1/3", "2/3", 0.3659], ["P", "2d", "1/3", "2/3", 0.7298]]}}, "values": {"volume_Å3_per_atom": 19.42, "density_g_per_cm3": 5.89, "formation_energy_eV_per_atom": -0.869, "band_gap_eV": 0.0, "magnetic_order": "ferromagnetic", "net_spin_moment_μB_per_formula_unit": 7.0, "largest_atomic_spin_moment_μB": 6.78}, "notes_on_the_results": {"notes": ["Relaxed EuZn₂P₂: space group P-3m1, 5 atoms in the primitive cell, 19.42 Å³ per atom, 5.89 g/cm³", "Neighbours: Eu has 6 P at 2.97 Å and 6 Zn at 3.43 Å [EuP₆ octahedron, angles 86 to 94°]. Zn has 4 P (3 at 2.43 and 1 at 2.50 Å), 3 Zn at 2.97 Å and 3 Eu at 3.43 Å [ZnP₄ tetrahedron, angles 106 to 113°]. P has 4 Zn (3 at 2.43 and 1 at 2.50 Å) and 3 Eu at 2.97 Å.", "Formation energy: −0.869 eV per atom, from distorted bcc Eu (space group Cmme, antiferromagnetic in r²SCAN+D4), hcp Zn (space group P6_3/mmc) and black P (space group Cmce; measured enthalpies usually start from red P or else from white P, which lies higher).", "Magnetism: ferromagnetic, with a net moment of 7.00 μB per formula unit (μ₀M = 0.840 T). The moments within atomic spheres, whose radii are about 0.4 of each atom's shortest bond and so grow with it, are Eu 6.78 μB.", "This is the lowest state found from seven collinear starts. On the structure relaxed from parallel spins, rougher runs with fewer k-points give the states these energies in meV per Eu, by the share of Eu–Eu pairs that are opposed: parallel, 0; none at 4.04 Å, all at 6.86 Å and none at 7.00 Å, +5.0; 1/3 at 4.04 Å, none at 6.86 Å and 2/3 at 7.00 Å, +17.1; 2/3 at 4.04 Å, none at 6.86 Å and 2/3 at 7.00 Å, +25. With the full k-points, and relaxed only where that promised a gain, the best other state lies 4.1 meV per Eu higher. The list leaves out further states, from +25 up.", "Band gap (r²SCAN+D4): none, as the valence and conduction bands overlap, by at least 0.32 eV. The density of states at the Fermi level, averaged over about 0.1 eV, is 0.14 per eV per atom. Its spin polarisation is 100%, in favour of the majority spin. It is a half-metal: the minority spin has a gap of 1.13 eV, with the Fermi level 0.96 eV above the gap's lower edge. But r²SCAN puts europium's filled 4f states too high, which often closes a gap, and makes what is said of the two spins unreliable. The electrons here nearly fill whole bands, so the real crystal may well be a semiconductor."], "on_the_method": {"caveats": ["The density of states at the Fermi level, averaged over about 0.1 eV, is 0.14 per eV per atom. Its spin polarisation is 100%, in favour of the majority spin. It is a half-metal: the minority spin has a gap of 1.13 eV, with the Fermi level 0.96 eV above the gap's lower edge. But r²SCAN puts europium's filled 4f states too high, which often closes a gap, and makes what is said of the two spins unreliable."]}}, "run_times": {"this_calculation": ["r²SCAN+D4 single point, 8 runs (spin-polarised): from 6 s (5 atoms, 144 k-points) to 15 s (5 atoms, 1,176 k-points) on 4 vCPUs (AMD EPYC), summing to 75 s.", "r²SCAN+D4 single point, 6 runs (spin-polarised): from 7 s (10 atoms, 250 k-points, light settings) to 16 s (20 atoms, 144 k-points, light settings) on 16 vCPUs, summing to 63 s.", "r²SCAN+D4 relaxation (5 atoms, 450 k-points, spin-polarised, 5 steps): 11 s on 16 vCPUs (AMD EPYC).", "r²SCAN+D4 single point with band energies, 2 runs (5 atoms, 1,176 k-points, spin-polarised): 10 s (bands at 274 k-points) and 20 s (bands at 915 k-points) on 16 vCPUs.", "r²SCAN+D4 single point with band energies, 2 runs (5 atoms, 1,176 k-points, spin-polarised): 15 s (bands at 26 k-points) and 15 s (bands at 1 k-point) on 4 vCPUs (AMD EPYC).", "Together these used 35 vCPU-minutes."]}}